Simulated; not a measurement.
{"formula": "Mn2Ir", "space_group": "Pnma", "property": "relaxed structure and formation energy", "method": {"name": "r²SCAN", "program": "dft", "known_error": "On magnetic metals in our tests, it missed measured formation enthalpies by 0.08 eV per atom and volumes by 2% on average. Its competing phases and elements may have used any of our builds. Put on one zero, their energies agreed within 0.13 meV per atom in nine of ten, but about one magnetic run in fifty ended in another state."}, "notes": ["A learned potential took the relaxation's first steps, and DFT finished it. No distortion of lower symmetry was looked for, except any that an order of spins or orbitals brings, so the crystal may be unstable against one.", "In our tests the cohesive energies of 22 transition metals missed by 0.4 eV per atom on average, and a compound carries its elements' errors in proportion.", "The states at the Fermi level are averaged over about 0.1 eV.", "A label such as Mn1 counts that element's sites, in the structure's order.", "The formation energy is relative to antiferromagnetic δ-Mn (lower in r²SCAN than its usual form) and fcc Ir.", "r²SCAN can give a metal moments that are too large, or that the real one lacks, and can choose the wrong order.", "r²SCAN's large moments on Mn made several metals' volumes over 5% too large in our tests."], "structure": {"cell": {"a": 5.397, "b": 3.81, "c": 8.087}, "sites": [["Mn", "4c", 0.1163, 0.25, 0.2404], ["Mn", "4c", 0.1332, 0.25, 0.5831], ["Ir", "4c", 0.1322, 0.25, 0.9134]], "relaxed_in": "r²SCAN", "before_relaxation": {"source": "a calculated one from the Alexandria database", "space_group": "Pnma", "cell": {"a": 5.235, "b": 3.751, "c": 8.065}, "sites": [["Mn", "4c", 0.1127, 0.25, 0.2489], ["Mn", "4c", 0.1373, 0.25, 0.5914], ["Ir", "4c", 0.1402, 0.25, 0.9163]]}}, "values": {"formation_energy_eV_per_atom": -0.406, "energy_above_hull_meV_per_atom": 14, "cohesive_energy_eV_per_atom": 4.93, "band_gap_eV": 0.0, "states_at_fermi_level_per_eV_per_atom": 0.45, "unenhanced_sommerfeld_coefficient_mJ_per_K2_per_mol_of_atoms": 1.06, "density_g_per_cm3": 12.07, "volume_Å3_per_atom": 13.86, "magnetic_order": "antiferromagnetic", "kind_of_order_is_decided_in_this_method": true, "net_moment_μB_per_formula_unit": 0.0, "formation_energy_with_spin_orbit_eV_per_atom": -0.402, "band_gap_with_spin_orbit_eV": 0.0, "states_at_fermi_level_with_spin_orbit_per_eV_per_atom": 0.46, "dimensions_of_bonding": 3, "is_polar": false, "nearest_neighbours_Å": {"Mn–Ir": 2.64, "Mn–Mn": 2.66}, "neighbours": {"Mn1": "5 Ir (2 at 2.64, 1 at 2.65 and 2 at 2.73 Å) and 7 Mn at 2.66 to 2.77 Å [cuboctahedron]", "Mn2": "7 Mn at 2.66 to 2.77 Å and 5 Ir (3 at 2.67, 1 at 2.69 and 1 at 2.70 Å) [cuboctahedron]", "Ir": "10 Mn at 2.64 to 2.73 Å and 2 Ir at 2.76 Å [cuboctahedron]"}, "lowest_mixture_of_other_formulas": [{"formula": "Mn3Ir", "space_group": "Pm-3m", "share_of_atoms": 0.667, "formation_energy_eV_per_atom": -0.363, "structure_is_by_analogy": true}, {"formula": "MnIr", "space_group": "P4/mmm", "share_of_atoms": 0.333, "formation_energy_eV_per_atom": -0.471, "structure_is_by_analogy": true}], "energy_above_that_mixture_meV_per_atom": -7}, "notes_on_the_results": {"notes": ["The values with spin–orbit coupling rest on a further run, with no atom moved and the spins started along c. All the others leave it out. The coupling's change in the states at the Fermi level is only rough, above all near a band's edge, since its tetrahedra aren't corrected for the bands' curvature.", "The hull is built from a list of measured and predicted phases of these elements, in the same method. Most of those were relaxed by a learned potential and then loosely by DFT, which in a few left the potential's cell as it was. Where a further search of such a phase's structure and magnetic order ended lower and lowers the hull, that result counts.", "The crystal lies 14 meV per atom above another structure of this formula, one from our own calculations in space group Cmmm. That structure has a formation energy of −0.420 eV per atom and 13.8 Å³ per atom, and is listed with 6 atoms in its primitive cell. On its own mesh of k-points, that structure's gap is zero in r²SCAN."]}, "run_times": {"relaxation_and_ground_state": ["The learned potential PET-OMat, first guess at the structure, which DFT may not use (12 atoms): 8 s on 4 vCPUs (AMD EPYC).", "r²SCAN single point, 2 runs (12 atoms, spin-polarised): 14 s (48 k-points) and 17 s (60 k-points) on 4 vCPUs (AMD EPYC).", "r²SCAN single point, 70 runs (spin-polarised): from 8 s (12 atoms, 240 k-points, light settings) to 60 s (24 atoms, 128 k-points, light settings) on 16 vCPUs, summing to 22 min.", "r²SCAN relaxation, 14 runs (spin-polarised): from 16 s (12 atoms, 224 k-points, 3 steps) to 69 s (24 atoms, 120 k-points, 11 steps) on 16 vCPUs (AMD EPYC), summing to 8.9 min.", "r²SCAN single point (12 atoms, 240 k-points, spin-polarised, light settings): 20 s on 16 vCPUs (AMD EPYC).", "r²SCAN single point with band energies (12 atoms, 528 k-points, bands at 240 k-points, spin-polarised): 41 s on 16 vCPUs (AMD EPYC).", "r²SCAN single point with density of states (12 atoms, 108 k-points, 864-point k-mesh for the density of states, spin-polarised): 21 s on 16 vCPUs (AMD EPYC).", "r²SCAN+SOC single point with density of states (12 atoms, 108 k-points, 864-point k-mesh for the density of states): 6.6 min on 16 vCPUs (AMD EPYC).", "Together these used 11 vCPU-hours."]}}